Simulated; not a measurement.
{"formula": "Ba2LaReO6", "space_group": "Fm-3m", "property": "vacancy", "of": {"defect": "Ba vacancy", "charge": 0}, "method": {"name": "r²SCAN supercell, relaxed in a fixed cell", "program": "dft", "known_error": "In 25 pure metals the vacancy's energy was 0.3 eV from the measured one on average and up to 1.1 eV off; no alloy or metallic compound was checked, and of magnetic compounds only two oxides, whose O vacancies were 0.3 and 0.9 eV too high."}, "notes": ["The values leave out spin–orbit coupling.", "The remaining notes are on the crystal's structure and ground state.", "A real form can lie above another if it is made at high pressure or temperature. DFT can also misrank two forms, as r²SCAN puts rutile above anatase, and hcp Co above bcc.", "Without a U, r²SCAN can turn an insulating oxide or halide with moments into a metal.", "The magnetic orders were compared without spin–orbit coupling, which is strong on Re, and can change which is lowest.", "r²SCAN can give a metal moments that are too large, or that the real one lacks, and can choose the wrong order."], "caution": "The crystal's structure or ground state is in some doubt; see the notes after the results.", "values": {"formation_energy_with_its_atom_put_in_its_element_eV": null, "element_as": null, "change_of_net_moment_muB": null}, "structure": {"cell": {"a": 8.617}, "sites": [["Ba", "8c", 0.25, 0.25, 0.25], ["La", "4a", 0, 0, 0], ["Re", "4b", 0.5, 0.5, 0.5], ["O", "24e", 0.2727, 0, 0]], "relaxed_in": "r²SCAN", "starting_structure": "a calculated one from the Materials Project"}, "ground_state": {"method": "r²SCAN", "program": "dft", "energy_above_hull_meV_per_atom": 41, "magnetic_order": "ferromagnetic", "kind_of_order_is_decided_in_this_method": false}, "notes_on_the_results": {"notes": ["Its energy isn't settled. The crystal itself has a lower form, into which the defect lets it relax. With the atom put back, the supercell of 60 atoms relaxes to 7 meV per atom under the crystal, or 0.43 eV in all. There O has moved furthest, by 0.35 Å, and to within 0.1 Å the space group is C2/m. In a metal, so small a gain may come from the sampling of k-points. In a supercell of 60 atoms that repeats every 10.6 Å, the calculation gave 3.72 eV for the vacancy, against bcc Ba (space group Im-3m). The vacancy is set against the supercell relaxed without it, which lies 0.43 eV under the undistorted crystal. The cell's net moment changed by −2.00 μB. A lone vacancy's energy in this crystal may be very different, so nothing here counts as a value. A learned potential (PET-OMat) finds the crystal itself ready to distort, as DFT does, so DFT started from the undistorted crystal. Other minima weren't looked for, and one may be lower.", "The remaining notes are on the crystal's structure and ground state.", "Another structure of this formula, one built by analogy with a form of Ba₂ErReO₆, in space group C2/m, lies 11 meV per atom below the crystal.", "The magnetic order is undecided, since the lowest states are too close to rank with confidence.", "The Re ions lie on a symmetry axis and, by a rough count from the net moment, may have their d level partly filled. Uniform strains that split it led to no clearly lower state, but no run started from a Jahn–Teller distortion that alternates from ion to ion. So r²SCAN could have missed a gap that needs such a distortion, or an order of the orbitals or charges."]}, "run_times": {"this_property": ["The learned potential PET-OMat, relaxations of a supercell with a vacancy (59 atoms, 1 defect position): 83 s on 16 vCPUs (AMD EPYC).", "r²SCAN relaxation in a fixed cell, 2 runs (3×3×3 k-mesh, spin-polarised): 5.0 min (59 atoms, 13 steps) and 6.0 min (60 atoms, 15 steps) on 16 vCPUs (Intel Xeon).", "r²SCAN single point, 2 runs (10 atoms, spin-polarised): 23 s (162 k-points) and 1.9 min (1,080 k-points) on 4 vCPUs (Intel Xeon).", "r²SCAN single point, 2 runs (180 k-points, spin-polarised): 8.8 min (59 atoms) and 14 min (60 atoms) on 16 vCPUs (Intel Xeon).", "Together these used 9.5 vCPU-hours.", "Its runs, timed or not, include those on the perfect crystal, but not any shared ones behind its element's energy."]}}